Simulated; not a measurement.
{"formula": "MoRh2Pt4", "space_group": "C2/m", "property": "Bader charges", "method": {"name": "r²SCAN, with Bader's analysis of the density", "program": "our DFT code", "known_error": "In our tests on over 100 crystals, our DFT code's and VASP's mean charges of an element differed by 0.01 e in the median, and by about 0.3 e at most, in perchlorates, where our DFT code's match a calculation with all the electrons."}, "notes": ["Sites are numbered by element in the order of the structure's list, and are given only where an element's atoms differ by 0.05 e or more.", "A Bader charge is not an oxidation state: in a salt it's usually smaller, and in an alloy it also counts how the atoms share the space.", "Our own script averages the atoms' charges, and gives any maximum of the density on a bond between two like atoms of a non-metal or metalloid to those atoms.", "Electrons between the atoms, as in an electride, count as an atom's unless the density has a maximum there.", "The values leave out spin–orbit coupling."], "structure": {"cell": {"a": 8.71, "b": 3.873, "c": 6.212, "beta": 98.69}, "sites": [["Mo", "2a", 0, 0, 0], ["Rh", "4i", 0.2883, 0, 0.8712], ["Pt", "4i", 0.1475, 0, 0.4198], ["Pt", "4i", 0.4337, 0, 0.2815]], "relaxed_in": "r²SCAN", "starting_structure": "a calculated one from the Alexandria database"}, "values": {"mean_charges_e": {"Mo": 1.21, "Rh": -0.06, "Pt": -0.27}, "charges_of_unlike_sites_e": {"Pt1": -0.22, "Pt2": -0.33}, "mean_basin_volumes_Å3": {"Mo": 12.1, "Rh": 13.9, "Pt": 15.9}}, "ground_state": {"method": "r²SCAN", "program": "our DFT code", "energy_above_hull_meV_per_atom": 25, "magnetic_order": "none"}, "run_times": {"this_property": ["Our DFT code, r²SCAN single point with Bader charges (7 atoms, 864 k-points): 48 s on 4 vCPUs (AMD EPYC)."]}}